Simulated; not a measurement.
{"property": "cleavage", "host": "IrO2", "host_structure": "rutile-type", "plane": "(1 0 0)", "series": ["The cleavage of rutile-type IrO2", "The cleavage of rutile-type crystals on (1 0 0)"], "definition": "The work of separation is the energy to part the crystal at a cut, per unit area, and so is the sum of the two new faces' energies. The rigid one moves the two sides apart with no atom relaxed, and the traction is its slope with the opening. The cut is the one with the lowest relaxed work that was found in the plane's own cell, and the lowest work also counts any wider cell that was searched. Griffith's toughness is the stress intensity at which a sharp mode-I crack on this plane releases the lowest work, by anisotropic elasticity in plane strain. It is given as a range over the directions of the crack's front. It leaves out lattice trapping and plastic flow, so a ductile metal's real toughness is far higher. The z axis is the plane's normal, so a slab's upper face is (1 0 0).", "method": "r²SCAN in VASP 6.6.1 (a patched build), on 24 atoms that are 18.0 Å thick, in a cell of 3.16 × 4.49 Å, with about 12.5 Å of vacuum once they're apart. The learned potential PET-MAD ranked 4 cuts of the plane's own cell, and searched the lowest for other forms, in 38 relaxations from shakes and bursts of heat. It searched 3 doubled cells likewise, for reconstructions and stepped cuts, in 844 more. r²SCAN then relaxed the starts that are listed, and every value and structure here is DFT's. No atom was added or removed, and a reconstruction of a longer period would be missed. Forms in which N or O pairs as in a molecule were left out, where there was any other. Proposed forms in which a layer peels off were left out, since in a metastable crystal they begin another phase. So were clean faces on which the search's heat or hard shakes had put an atom on another element's site, or sunk one metal below another, which takes diffusion. The slab's middle, with 6 of its atoms, was held as in the crystal. The rest was relaxed on 36 k-points, and the energy is on 98 k-points, with Methfessel–Paxton smearing of 0.2 eV and, where its faces differ, a dipole correction. A relaxation had that only if the slab has a gap and its two vacuum levels differ by over 1 eV. The closed cell has the same points in the plane, and its cut was opened by lengthening its third vector, with fewer points along that as it opens, which can move the curve's tail by up to 3% of the work. All values are from plane waves to 600 eV and the PAW datasets Ir_sv_GW and O_GW_new. Stresses were corrected for the basis's Pulay stress. Moments, parallel on each face, were tried on any d elements among the atoms that lose bonds. A magnetic state is given if it's over 4 meV lower, so where moments are just setting in, a traction can be too high by a few per cent of the peak. PBEsol, RPBE and r²SCAN+rVV10 repeated the key energies, and the traction at r²SCAN's peak, as single points on its structures, strained to their own lattices, but for r²SCAN+rVV10, which is on r²SCAN's. The other functionals had the starting moments of r²SCAN's magnetic states, and tried no others. Bader's charges are from critic2. Neighbours are listed out to 2.39 Å, or to 1.22 times the nearest one's distance if that is more, and gaps are those on the k-mesh. There is no spin–orbit coupling, zero-point motion or temperature.", "known_errors": "The main method missed its check against published measurements, most of them taken from abstracts or at second hand: Griffith's toughness was off by 64% (1.3 MPa√m) at the median of 12 measured planes of metallic crystals, and too low in 9, as plastic flow adds to the real one, and the order was right in 60% of the pairs whose measurements differ by over 30%. The plane of lowest toughness was one that is seen to cleave most readily in 36 of 47 crystals. In a sample of planes, a finer k-mesh or a thicker slab moved the work by under 1%, but by 3% where a face reconstructs deeply. Single points in a second code, our DFT code, on the same structures gave most works within 2%, and all within about 4%. With dispersion a slab still attracts its images: twice the vacuum raised such functionals' works by up to 0.013 J/m², which is 3% of a layered crystal's. A harder search of the wider cells was then added wherever a wider form competes, except in metallic elements, but such a plane may have a still lower one. The traction is that of the cut of the lowest rigid work, and on the learned potential another cut's peak is over 10% lower in 4% of planes.", "doubts": ["Some of these results are doubtful; see the notes after them."], "rigid_work_of_separation_J_per_m2": {"r2SCAN": 5.05, "PBEsol": 4.88, "RPBE": 3.6, "r2SCAN+rVV10": 5.63}, "relaxed_work_of_separation_J_per_m2": {"r2SCAN": 4.69, "PBEsol": 4.53, "RPBE": 3.2, "r2SCAN+rVV10": 5.29}, "agreement_on_the_lowest_work": "The methods span 2.09 J/m², or 47% of their mean size.", "peak_traction_GPa": {"r2SCAN": 42.9, "PBEsol": 42.8, "RPBE": 33.5, "r2SCAN+rVV10": 44.9}, "agreement_on_the_traction": "The methods span 11.4 GPa, or 28% of their mean size.", "opening_at_the_peak_r2SCAN_ang": 0.45, "Griffith_toughness_r2SCAN_MPa_sqrt_m": [1.05, 1.2], "stiffness_along_the_normal_r2SCAN_GPa": 339, "cut": {"bonds_broken_in_the_cell": "2 Ir–O of 1.96 Å", "outermost_atoms": "1 O on both faces", "gap_between_its_atomic_planes_ang": 0.53, "bonds_broken_per_nm2": 14.1, "rigid_work_per_broken_bond_r2SCAN_eV": 2.23}, "perfect_crystal_r2SCAN": {"space_group": "P4_2/mnm (136)", "conventional_cell_to_which_the_indices_refer": {"a_ang": 4.488, "c_ang": 3.161}, "atoms": [{"element": "O", "neighbours_ang": "1 Ir at 1.958, 2 Ir at 1.994", "bader_charge_e": -0.92}, {"element": "Ir", "neighbours_ang": "2 O at 1.958, 4 O at 1.994", "bader_charge_e": 1.83}]}, "rigid_opening_r2SCAN": {"columns": ["opening_ang", "energy_J_per_m2", "traction_GPa", "largest_moment_muB"], "rows": ["0 | 0.0 | 0.06 | –", "0.15 | 0.21 | 25.5 | –", "0.3 | 0.704 | 38.5 | –", "0.45 | 1.323 | 42.9 | –", "0.6 | 1.964 | 41.8 | –", "0.8 | 2.745 | 35.8 | –", "1.05 | 3.523 | 26.3 | –", "1.4 | 4.232 | 14.9 | –", "1.9 | 4.721 | 5.97 | –", "2.6 | 4.953 | 1.7 | 0.29", "3.6 | 5.034 | 0.3 | 0.3", "apart | 5.047 | – | 0.3"]}, "starts_on_the_coarser_mesh_r2SCAN": [{"start": "the rigid cut", "work_J_per_m2": 4.77}, {"start": "a trial of moments", "work_J_per_m2": 4.69, "ended": "as the one given"}, {"start": "a shake of the best", "work_J_per_m2": 4.74}], "relaxed_slab_r2SCAN": {"work_function_eV": 6.02, "moment_muB_per_cell": 1.72, "outermost_atoms_of_either_face": [{"element": "O", "depth_ang": 0.0, "moved_outwards_ang": 0.07, "moved_sideways_ang": 0.14, "neighbours_ang": "2 Ir at 1.949, 1 O at 2.379", "bader_charge_e": -0.79, "moment_muB": 0.24}, {"element": "Ir", "depth_ang": 0.92, "moved_outwards_ang": 0.01, "moved_sideways_ang": 0.05, "neighbours_ang": "1 O at 1.931, 2 O at 1.949, 2 O at 2.021", "bader_charge_e": 1.69, "moment_muB": 0.48}, {"element": "O", "depth_ang": 1.71, "moved_outwards_ang": 0.08, "moved_sideways_ang": 0.08, "neighbours_ang": "1 Ir at 1.955, 2 Ir at 2.021, 1 O at 2.379", "bader_charge_e": -0.94, "moment_muB": 0.05}, {"element": "O", "depth_ang": 2.38, "moved_outwards_ang": -0.06, "moved_sideways_ang": 0.07, "neighbours_ang": "1 Ir at 1.931, 2 Ir at 1.998", "bader_charge_e": -0.87, "moment_muB": 0.04}], "structure": {"cell_ang": [[3.161, 0.0, 0.0], [0.0, 4.488, 0.0], [0.0, 0.0, 29.9]], "atoms_ang": ["O -1.581 0.718 6.178", "Ir 0.000 0.045 7.100", "O -1.581 3.553 7.890", "O 0.000 1.313 8.556", "Ir -1.581 2.247 9.344", "O 0.000 3.129 10.193", "O -1.581 0.875 10.752", "Ir 0.000 0.006 11.597", "O -1.581 3.625 12.451", "O 0.000 1.385 12.982", "Ir -1.581 2.244 13.841", "O 0.000 3.103 14.700", "O -1.581 0.859 15.226", "Ir 0.000 0.000 16.085", "O -1.581 3.629 16.944", "O 0.000 1.381 17.476", "Ir -1.581 2.250 18.329", "O 0.000 3.119 19.174", "O -1.581 0.885 19.733", "Ir 0.000 0.003 20.582", "O -1.581 3.557 21.370", "O 0.000 1.309 22.036", "Ir -1.581 2.289 22.826", "O 0.000 2.961 23.748"]}}, "notes_on_the_results": {"doubts": ["From either of two starts, a single point for PBEsol's value kept under half the moments of the state that it repeats, so it may be another magnetic state's.", "From either of two starts, a single point for RPBE's value kept under half the moments of the state that it repeats, so it may be another magnetic state's.", "r²SCAN gave the host's atoms at the faces moments of up to 0.48 μB, though the crystal isn't a magnet. It tends to overstate metals' magnetism."]}, "run_times": ["r²SCAN relaxation of the crystal, in VASP (6 atoms): 349 s on 32 vCPUs (AMD EPYC).", "a search of cuts and their faces on the learned potential PET-MAD (24 atoms): 121 s on 16 vCPUs (Intel Xeon).", "r²SCAN relaxation of a slab, in VASP, 2 runs (24 atoms): 1,541 to 1,786 s each on 32 vCPUs (AMD EPYC).", "r²SCAN relaxation of a slab, from a shake, in VASP (24 atoms): 4,388 s on 32 vCPUs (AMD EPYC).", "r²SCAN single point of the closed cell, in VASP (24 atoms): 478 s on 32 vCPUs (AMD EPYC).", "r²SCAN single point of a slab, in VASP, 3 runs (24 atoms): 1,461 to 1,962 s each on 32 vCPUs (AMD EPYC).", "r²SCAN single point of a partly opened cut, in VASP, 10 runs (24 atoms): 457 to 3,541 s each on 32 vCPUs (AMD EPYC, Intel Xeon).", "PBEsol relaxation of the crystal, in VASP (6 atoms): 69 s on 32 vCPUs (AMD EPYC).", "PBEsol single point of the closed cell, in VASP (24 atoms): 240 s on 32 vCPUs (AMD EPYC).", "PBEsol single point of a slab, in VASP, 4 runs (24 atoms): 452 to 678 s each on 32 vCPUs (AMD EPYC, Intel Xeon).", "PBEsol single point of a partly opened cut, in VASP (24 atoms): 275 s on 32 vCPUs (AMD EPYC).", "RPBE relaxation of the crystal, in VASP (6 atoms): 79 s on 32 vCPUs (Intel Xeon).", "RPBE single point of the closed cell, in VASP (24 atoms): 167 s on 32 vCPUs (AMD EPYC).", "RPBE single point of a slab, in VASP, 4 runs (24 atoms): 474 to 876 s each on 32 vCPUs (AMD EPYC, Intel Xeon).", "RPBE single point of a partly opened cut, in VASP (24 atoms): 275 s on 32 vCPUs (AMD EPYC).", "r²SCAN+rVV10 single point of the closed cell, in VASP (24 atoms): 583 s on 32 vCPUs (AMD EPYC).", "r²SCAN+rVV10 single point of a slab, in VASP, 4 runs (24 atoms): 832 to 1,353 s each on 32 vCPUs (AMD EPYC).", "r²SCAN+rVV10 single point of a partly opened cut, in VASP (24 atoms): 360 s on 32 vCPUs (AMD EPYC).", "a search of faces in a wider cell on the learned potential PET-MAD, 6 runs (48 atoms): 375 to 1,276 s each on 16 vCPUs (AMD EPYC).", "r²SCAN phonons and stiffness of the unstrained crystal, in VASP (24 atoms): 1,745 s on 32 vCPUs (AMD EPYC)."]}